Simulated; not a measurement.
{"formula": "ScB2", "space_group": "P6/mmm", "property": "lattice thermal conductivity", "of": {"temperature_K": 600}, "method": {"name": "the phonons' Boltzmann equation with three-phonon, four-phonon and isotope scattering but none by electrons, and wave-like tunnelling between branches, on forces from r²SCAN", "program": "The DFT code, phono3py 4.13 and FourPhonon 1.3, with our own scripts for the force constants", "known_error": "In our test on six metals, against the lattice's part in published calculations that have the electrons' scattering, three came within 15% and three were about 2 to 4 times too high, and four carbides and nitrides that we checked for their high values were 4 to 9 times too high."}, "notes": ["The conductivity is a mean over directions, for the perfect lattice as it is at 0 K, whether or not that survives to this temperature.", "The force constants were fitted to the forces in 78 randomly displaced supercells, without the long-range forces of Born charges, which need a gap.", "In r²SCAN the crystal has no gap, or one of under 0.1 eV. Heat that electrons carry, which is most of a good metal's, is left out, and so is their scattering of phonons. In our test, InAs, InSb and black phosphorus, whose calculated gaps are under 0.1 eV, came within 13% of their measured conductivities. Cu, TiC and θ-TaN came within 15% of the lattice's part in published calculations that have that scattering, but W was 4 times as high. Al was about 2 to 3.5 times as high as published even without it.", "The strongest bonds set the cubic forces' share, which says little of a loosely held atom.", "The carriers' medians are weighted by the heat that each mode carries, and that of the free path needn't be the product of the other two. These medians follow whichever modes still carry the heat, so more scattering can raise them.", "Branches are counted from the lowest at each wavevector.", "The phonons' mesh has 6,137 wavevectors, and a listed mode's share of the heat is that of all its equivalent wavevectors together. The modes nearest Γ also stand for the longer waves that the mesh misses, so their shares, and those of the lowest frequencies, depend on the mesh.", "Tunnelling between branches is in the conductivity, and is left out of the shares of the heat and of the medians. Tunnelling isn't calculated again for any figure in grains, with one isotope or without four-phonon scattering.", "The grains' walls are taken to scatter every phonon.", "The heat capacity and the diffusivity too are the vibrations' alone.", "The supercells' electrons are smeared by 0.2 eV, which weakens any anomaly that comes from the Fermi surface.", "Wavevectors q are in the reciprocal axes of the conventional cell."], "caution": "Some of these results are doubtful; see the notes after them.", "values": {"conductivity_W_per_m_K": 33, "conductivity_by_axis_W_per_m_K": {"a": 36, "b": 36, "c": 26}, "isotopically_pure_conductivity_W_per_m_K": 36, "conductivity_in_100_nm_grains_W_per_m_K": 21, "lattice_thermal_diffusivity_mm2_per_s": 9.0, "isochoric_heat_capacity_MJ_per_m3_K": 3.64, "heat_carriers": {"median_free_path_nm": 39, "median_speed_km_per_s": 6.2, "median_lifetime_ps": 6.2, "percent_of_heat_capacity_that_carries_half_the_heat": 1.5}, "frequency_below_which_heat_is_carried_cm-1": {"50%": 178, "90%": 577}, "percent_of_heat_by_frequency_cm-1": {"0 to 100": 21, "100 to 200": 34, "200 to 300": 20, "300 to 400": 3, "400 to 500": 6, "500 to 600": 10, "600 to 700": 6, "over 700": 1}, "percent_of_heat_by_branch": {"1": 25, "2": 19, "3": 33, "4": 3, "5": 5, "6": 8, "7 to 9": 7}, "modes_that_carry_the_most_heat": [{"branch": 3, "at": "q = (1/19, 0, 0)", "equivalent_wavevectors": 6, "frequency_cm-1": 75, "speed_km_per_s": 11, "lifetime_ps": 38, "percent_of_heat": 3.8}, {"branch": 3, "at": "q = (1/19, 0, 1/17)", "equivalent_wavevectors": 12, "frequency_cm-1": 93, "speed_km_per_s": 11, "lifetime_ps": 19, "percent_of_heat": 2.9}, {"branch": 1, "at": "q = (1/19, 0, 1/17)", "equivalent_wavevectors": 12, "frequency_cm-1": 60, "speed_km_per_s": 6.9, "lifetime_ps": 37, "percent_of_heat": 2.2}, {"branch": 3, "at": "q = (0, 0, 1/17)", "equivalent_wavevectors": 2, "frequency_cm-1": 57, "speed_km_per_s": 10, "lifetime_ps": 86, "percent_of_heat": 2.1}, {"branch": 3, "at": "q = (1/19, 1/19, 1/17)", "equivalent_wavevectors": 12, "frequency_cm-1": 137, "speed_km_per_s": 10, "lifetime_ps": 16, "percent_of_heat": 1.7}, {"branch": 3, "at": "q = (1/19, 0, 2/17)", "equivalent_wavevectors": 12, "frequency_cm-1": 133, "speed_km_per_s": 9.9, "lifetime_ps": 16, "percent_of_heat": 1.6}, {"branch": 1, "at": "q = (1/19, 0, 2/17)", "equivalent_wavevectors": 12, "frequency_cm-1": 91, "speed_km_per_s": 6.8, "lifetime_ps": 30, "percent_of_heat": 1.4}, {"branch": 3, "at": "q = (1/19, 1/19, 0)", "equivalent_wavevectors": 6, "frequency_cm-1": 126, "speed_km_per_s": 10, "lifetime_ps": 21, "percent_of_heat": 1.3}], "heat_capacity_weighted_anharmonic_linewidth_percent_of_frequency": 1.2, "cubic_forces_at_classical_thermal_displacements_percent_of_harmonic": 18, "four_phonon_percent_of_heat_carrying_phonons_scattering": 5, "tunnelling_percent_of_conductivity": 1}, "structure": {"cell": {"a": 3.142, "c": 3.526}, "sites": [["Sc", "1a", 0, 0, 0], ["B", "2d", "1/3", "2/3", 0.5]], "relaxed_in": "r²SCAN", "starting_structure": "a measured one from the Crystallography Open Database"}, "ground_state": {"method": "r²SCAN", "program": "dft", "energy_above_hull_meV_per_atom": 0, "magnetic_order": "none"}, "notes_on_the_results": {"notes": ["Its phonons live so long that scattering by electrons, which is left out, may well dominate. So the conductivity may be several times too high, and fall too fast with temperature.", "The conductivity would be 7% higher without four-phonon scattering, and 6% lower in the relaxation-time approximation.", "Our own correction for the longest sound waves, which phono3py's mesh samples poorly, gives 7% of the conductivity.", "A separate calculation of its harmonic spectrum, by frozen waves, found no imaginary mode at its own wavevectors."]}, "run_times": {"this_property": ["Drawing of randomly displaced supercells: 1 s on 4 vCPUs (AMD EPYC).", "r²SCAN single point, 80 runs: from 3 s (18 atoms, 96 k-points) to 33 s (30 atoms, 168 k-points) on 16 vCPUs, summing to 16 min.", "r²SCAN single point, 2 runs (18 atoms, 84 k-points): 9 s each on 4 vCPUs (AMD EPYC).", "phono3py and FourPhonon, phonon Boltzmann transport with three-phonon scattering and randomly sampled four-phonon processes, after a fit of force constants to given forces (3 atoms, 6,137 three-phonon q-points): 5.2 min on 16 vCPUs (Intel Xeon).", "Together these used 5.6 vCPU-hours."]}}